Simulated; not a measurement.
{"material": "monolayer ZrS₃ on Ag(110)", "family": "contacts to monolayer semiconductors", "design": {"channel": "ZrS3", "contact": "Ag", "face": "(110)"}, "system": "monolayer ZrS₃ on Ag(110)", "channel": "ZrS₃", "contact": "Ag", "contact_structure": "fcc", "contact_face": "(110)", "method": "One unstrained sheet on a slab of the contact, relaxed in r²SCAN+rVV10 by our DFT code, with 0.1 eV of Gaussian smearing, from a structure that the learned potential PET-MAD had chosen and relaxed. The free sheet's HSE06 band edges, with spin–orbit shifts from r²SCAN in VASP, are placed by the electrostatic potential at the sheet's innermost atoms. The values are the cells' weighted mean.", "check_against_measurements": {"summary": "Against published spectra of 18 monolayers on clean conductors (such as those of Bruix et al.), hole barriers were 0.20 eV off (root mean square, and 0.64 at worst), and the change from one channel to another 0.13 eV off, while three monolayer transistors' electron barriers (Xing et al. and Liu et al.) were 0.16 to 0.63 eV under the calculated ones. The change from one contact to another is much less sure: in those spectra it was 0.23 eV off, no better than predicting no change (0.20), and in devices, mostly of thicker flakes that were calculated as one sheet, it was 0.34 eV off against 0.42, a gain that rests on one laboratory's series, with only 5 of 14 large calculated changes measured at half their size or more. One more measured contact gave no result, as its relaxation didn't settle. A later comparison, with one spectrum each of MoSSe, WSSe, PtTe₂, phosphorene, arsenene and PbI₂ (such as that of Sakano et al.), was worse: their hole barriers were 0.38 eV off (0.73 for phosphorene), and a change of channel 0.41 eV, against 0.73 for predicting none. Beyond those, only the dichalcogenides of Mo and W, PtSe₂, InSe and GaSe were compared. The other properties, the metallic compounds and most of the other contacts weren't.", "properties": {"electron barrier": {"bar": "missed, with an error of 0.23 eV in a change of contact in spectra, against 0.20 for predicting no change, though it met the bar in devices and, over all the spectra, for a change of channel", "least_change_taken_as_resolved": "0.45 eV"}, "hole barrier": {"bar": "missed, with an error of 0.23 eV in a change of contact in spectra, against 0.20 for predicting no change, though it met the bar in devices and, over all the spectra, for a change of channel", "least_change_taken_as_resolved": "0.45 eV"}}, "failed": {"a barrier's change between two contacts, against spectra": "an error in a change of 0.23 eV, against a bar of 0.40 and 0.20 for predicting no change, though it beat that against devices"}}, "limits": "This is an ideal, clean and static contact to an undoped sheet, unlike a metal that is evaporated straight onto one. The free sheet's edges are moved rigidly, which leaves out the contact's screening of the gap and the mixing of their states. Barriers read from transistors can be far lower. Only pure Fe, Co and Ni have spin, and no charge density wave is looked for, though a contact's free top layer can relax into one. The sheet can shift one thin slab's work function by up to about 0.3 eV.", "definitions": "The electron barrier is the sheet's conduction edge less the Fermi level, and the hole barrier the Fermi level less its valence edge. The spacing is between the two facing planes of atoms. The work of separation parts the two without letting either relax.", "free_sheet": {"structure": "ZrSe₃ type", "lattice_A": [3.635, 5.155], "ionisation_energy_eV": 6.634, "electron_affinity_eV": 4.61}, "values": {"electron_barrier_eV": 0.017, "hole_barrier_eV": 2.007, "work_function_of_slab_underside_eV": 4.161, "vacuum_level_change_on_adding_sheet_eV": 0.532, "rigid_work_of_separation_J_per_m2": 0.702, "spacing_between_outer_planes_A": 2.474}, "cells": [{"contact_thickness": "6 planes", "contact_strains": [0.0325, 0.0296], "area_A2": 37.47, "weight": 0.5, "values": {"electron_barrier_eV": 0.012, "hole_barrier_eV": 2.012, "work_function_of_slab_underside_eV": 4.067, "vacuum_level_change_on_adding_sheet_eV": 0.612, "rigid_work_of_separation_J_per_m2": 0.738, "spacing_between_outer_planes_A": 2.46}, "largest_force_eV_per_A": 0.033, "structure_from_learned_potential": {"cell_A": [[0.0, 5.155, 0.0], [-7.269, 0.0, 0.0], [0.0, 0.0, 29.334]], "symbols": ["Zr", "Zr", "S", "S", "S", "S", "S", "S", "Zr", "Zr", "S", "S", "S", "S", "S", "S", "Ag", "Ag", "Ag", "Ag", "Ag", "Ag", "Ag", "Ag", "Ag", "Ag", "Ag", "Ag", "Ag", "Ag", "Ag", "Ag", "Ag", "Ag"], "positions_A": [[-6.131, 3.346, 20.783], [-4.31, 5.915, 18.021], [-6.189, 4.887, 16.391], [-4.317, 4.385, 22.33], [-6.077, 6.976, 16.407], [-4.316, 7.463, 22.334], [-6.132, 5.923, 19.841], [-4.311, 8.497, 18.886], [-2.497, 3.346, 20.787], [-0.686, 5.935, 18.02], [-2.515, 4.884, 16.396], [-0.679, 4.384, 22.331], [-2.485, 6.949, 16.388], [-0.678, 7.463, 22.333], [-2.496, 5.923, 19.848], [-0.681, 8.504, 18.886], [-2.43, 3.439, 13.981], [0.009, -0.081, 13.912], [-4.869, 1.783, 13.928], [-2.429, 0.861, 12.634], [-0.032, 2.54, 12.613], [-4.824, 4.32, 12.611], [-2.423, 3.436, 11.164], [0.0, 0.0, 11.164], [-4.846, 1.718, 11.164], [-2.423, 0.859, 9.764], [0.0, 2.577, 9.764], [-4.846, 4.296, 9.764], [-2.423, 3.436, 8.266], [0.0, 5.155, 8.266], [-4.846, 1.718, 8.266], [-2.423, 0.859, 7.0], [-7.269, 2.577, 7.0], [-4.846, 4.296, 7.0]]}, "structure_after_dft": {"cell_A": [[0.0, 5.155, 0.0], [-7.269, 0.0, 0.0], [0.0, 0.0, 29.334]], "symbols": ["Zr", "Zr", "S", "S", "S", "S", "S", "S", "Zr", "Zr", "S", "S", "S", "S", "S", "S", "Ag", "Ag", "Ag", "Ag", "Ag", "Ag", "Ag", "Ag", "Ag", "Ag", "Ag", "Ag", "Ag", "Ag", "Ag", "Ag", "Ag", "Ag"], "positions_A": [[-6.123, 3.342, 20.733], [-4.301, 5.91, 17.992], [-6.189, 4.885, 16.359], [-4.307, 4.378, 22.301], [-6.048, 6.974, 16.368], [-4.304, 7.461, 22.3], [-6.122, 5.92, 19.842], [-4.305, 8.494, 18.849], [-2.488, 3.343, 20.734], [-0.672, 5.934, 17.99], [-2.507, 4.881, 16.369], [-0.672, 4.378, 22.301], [-2.467, 6.949, 16.36], [-0.669, 7.462, 22.301], [-2.486, 5.92, 19.844], [-0.671, 8.503, 18.848], [-2.441, 3.436, 13.946], [0.011, -0.088, 13.878], [-4.889, 1.784, 13.887], [-2.435, 0.858, 12.638], [-0.043, 2.538, 12.607], [-4.826, 4.318, 12.606], [-2.423, 3.436, 11.167], [0.0, 0.0, 11.167], [-4.846, 1.718, 11.167], [-2.423, 0.859, 9.808], [0.0, 2.577, 9.808], [-4.846, 4.296, 9.808], [-2.423, 3.436, 8.331], [0.0, 5.155, 8.331], [-4.846, 1.718, 8.331], [-2.423, 0.859, 7.077], [-7.269, 2.577, 7.077], [-4.846, 4.296, 7.077]]}}, {"contact_thickness": "7 planes", "contact_strains": [0.0325, 0.0296], "area_A2": 37.47, "weight": 0.5, "values": {"electron_barrier_eV": 0.022, "hole_barrier_eV": 2.001, "work_function_of_slab_underside_eV": 4.256, "vacuum_level_change_on_adding_sheet_eV": 0.453, "rigid_work_of_separation_J_per_m2": 0.666, "spacing_between_outer_planes_A": 2.488}, "largest_force_eV_per_A": 0.032, "structure_from_learned_potential": {"cell_A": [[0.0, 5.155, 0.0], [-7.269, 0.0, 0.0], [0.0, 0.0, 30.737]], "symbols": ["Zr", "Zr", "S", "S", "S", "S", "S", "S", "Zr", "Zr", "S", "S", "S", "S", "S", "S", "Ag", "Ag", "Ag", "Ag", "Ag", "Ag", "Ag", "Ag", "Ag", "Ag", "Ag", "Ag", "Ag", "Ag", "Ag", "Ag", "Ag", "Ag", "Ag", "Ag", "Ag"], "positions_A": [[-3.667, -0.059, 22.187], [-1.846, 2.514, 19.425], [-3.727, 1.483, 17.797], [-1.852, 0.976, 23.736], [-3.612, 3.574, 17.81], [-1.851, 4.055, 23.734], [-3.667, 2.519, 21.244], [-1.846, 5.095, 20.289], [-0.032, -0.059, 22.19], [1.778, 2.534, 19.424], [-0.051, 1.486, 17.796], [1.785, 0.976, 23.737], [-0.019, 3.551, 17.792], [1.786, 4.055, 23.733], [-0.032, 2.52, 21.252], [1.783, 5.102, 20.289], [-2.441, 3.509, 15.338], [-0.001, 0.004, 15.395], [-4.831, 1.646, 15.327], [-2.397, 0.884, 14.018], [-0.003, 2.579, 14.04], [-4.875, 4.264, 14.017], [-2.423, 3.436, 12.587], [0.0, 0.0, 12.587], [-4.846, 1.718, 12.587], [-2.423, 0.859, 11.138], [0.0, 2.577, 11.138], [-4.846, 4.296, 11.138], [-2.423, 3.436, 9.769], [0.0, 5.155, 9.769], [-4.846, 1.718, 9.769], [-2.423, 0.859, 8.236], [-7.269, 2.577, 8.236], [-4.846, 4.296, 8.236], [-2.423, 3.436, 7.0], [0.0, 0.0, 7.0], [-4.846, 1.718, 7.0]]}, "structure_after_dft": {"cell_A": [[0.0, 5.155, 0.0], [-7.269, 0.0, 0.0], [0.0, 0.0, 30.737]], "symbols": ["Zr", "Zr", "S", "S", "S", "S", "S", "S", "Zr", "Zr", "S", "S", "S", "S", "S", "S", "Ag", "Ag", "Ag", "Ag", "Ag", "Ag", "Ag", "Ag", "Ag", "Ag", "Ag", "Ag", "Ag", "Ag", "Ag", "Ag", "Ag", "Ag", "Ag", "Ag", "Ag"], "positions_A": [[-3.661, -0.062, 22.164], [-1.84, 2.503, 19.421], [-3.733, 1.478, 17.792], [-1.845, 0.972, 23.735], [-3.584, 3.562, 17.798], [-1.841, 4.056, 23.732], [-3.66, 2.515, 21.274], [-1.844, 5.089, 20.281], [-0.026, -0.062, 22.164], [1.789, 2.528, 19.42], [-0.046, 1.479, 17.802], [1.79, 0.972, 23.734], [-0.006, 3.545, 17.798], [1.794, 4.056, 23.733], [-0.025, 2.515, 21.276], [1.792, 5.098, 20.28], [-2.453, 3.514, 15.294], [-0.008, 0.002, 15.346], [-4.828, 1.63, 15.288], [-2.398, 0.889, 13.994], [-0.004, 2.579, 14.027], [-4.88, 4.258, 13.995], [-2.423, 3.436, 12.568], [0.0, 0.0, 12.568], [-4.846, 1.718, 12.568], [-2.423, 0.859, 11.144], [0.0, 2.577, 11.144], [-4.846, 4.296, 11.144], [-2.423, 3.436, 9.784], [0.0, 5.155, 9.784], [-4.846, 1.718, 9.784], [-2.423, 0.859, 8.274], [-7.269, 2.577, 8.274], [-4.846, 4.296, 8.274], [-2.423, 3.436, 7.038], [0.0, 0.0, 7.038], [-4.846, 1.718, 7.038]]}}], "notes_on_the_results": {"notes": ["in the slab's own method the sheet's conduction edge lies at −0.19 eV from the Fermi level, so with 0.1 eV of smearing electrons enter that band and hold the Fermi level there; the electron barrier uses HSE06's edge with its spin–orbit shift, which lies at +0.21 eV from that one"]}, "run_times": ["starting structure from the learned potential PET-MAD, 2 runs (34 to 37 atoms): 22 to 34 s each on 16 vCPUs (AMD EPYC, Intel Xeon).", "r²SCAN+rVV10 relaxation in our DFT code, 2 runs (34 to 37 atoms): 81 to 127 s each on 16 vCPUs (AMD EPYC, Intel Xeon).", "r²SCAN+rVV10 single point in our DFT code, 2 runs (34 to 37 atoms): 69 to 141 s each on 16 vCPUs (AMD EPYC).", "r²SCAN+rVV10 single points on the whole and its two parts in our DFT code, 2 runs (34 to 37 atoms): 46 to 113 s each on 16 vCPUs (AMD EPYC)."]}